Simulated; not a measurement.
{"film": "borosilicate glass with four B to 15 Si", "gas": "NH₃", "method": "Plane-wave PAW DFT in VASP 6.6.1, at Γ, in fixed periodic cells with one neutral molecule or atom of the gas. The learned potential PET-MAD-S 1.6, with D3, proposed the sites and paths, and chose the optimiser's steps. Any structure here was then relaxed on r²SCAN+rVV10's own forces, with a cutoff of 400 eV and VASP's standard PAW datasets for most non-metals. Those settings also gave the vibrations, and leave multiple bonds such as N₂'s about 1% too long. Energies are single points at those structures, with more accurate datasets and a cutoff of 600 eV, in r²SCAN+rVV10, rev-vdW-DF2, PBE0-D3(BJ) and r²SCAN. The last lacks long-range dispersion, and any of them may prefer another site or path than the first's. Spin is assumed to be absent. Energies have no zero-point or thermal term, unless they say so.", "cells": "The film is modelled by 5 periodic cells, with no surface, which were chosen from 12 for a low energy and a wide gap. Each was built from chosen groups, with no dangling bond, by Wooten, Winer and Weaire's bond switching on our own rough springs, at a chosen 2.12 g/cm³, so its chemistry is assumed, and a deposited film has more defects. The learned potential PET-MAD-S 1.6 then relaxed each, with or without a brief anneal, and kept whichever of 40 or more local disturbances lowered it, and r²SCAN+rVV10 relaxed it to zero stress. This case tried 5 of them, with their atoms relaxed again in VASP.", "check_against_measurements": "This case has no verdict of its own. r²SCAN+rVV10's medians, with zero-point energy, were compared with measurements by marks that were set beforehand. For He, Ne, H₂, O₂, Ar and N₂ in plain, melt-quenched amorphous SiO₂ they're 0.07 eV from silica glass's heats of solution on average, and five bind too strongly. That passes the mark of 0.1 eV, but is 64% of their mean size, so it shows little more than that they're small. SiO₂ of ordinary density that was built by bond switching does the same.", "known_errors": "These are in r²SCAN+rVV10, with percentages of the values' mean size. A case's cells scatter by 0.12 eV (33%) on average, as a standard deviation, so a median of five is itself rough. In cells of 22 films, nearly all of light elements, eight k-points, relaxing at the final settings, or single points in a second code (our DFT code) each moved the value by at most 0.006 eV (under 2%) on average, as did eight copies of the cell with one molecule, in the learned potential. A harder search from another seed found a site more than 0.05 eV lower in 1 of 30 cells, by 0.38 eV (57% of that one).", "film_alone": {"atoms_in_a_cell": {"Si": 30, "B": 8, "O": 72}, "density_g_per_cm3": 2.19, "median_gap_at_Γ_eV": {"r²SCAN+rVV10": 6.21, "rev-vdW-DF2": 5.44, "PBE0-D3(BJ)": 8.28, "r²SCAN": 6.35}}, "definitions": "A cell's energy of solution is that of moving one molecule or atom from the vacuum to the lowest site found in that cell, and is negative where it binds. The gas has to stay whole, with no new covalent bond, though it may bind to a metal's ion, and H₂O, NH₃, HF and H₂ to any cation. The potential relaxed it from dozens of starts in each cell, and r²SCAN+rVV10 from the lowest few of those. A real film also has rare sites that cells so small lack, which could hold the first of a gas more tightly. The gas's vibrations are harmonic, with the film held. One whose force constant is negative or under 0.05 eV/Å² is listed as soft, and is raised to that wherever it's used. The film's strain energy is that of its atoms as they stand, with the gas taken away, minus the relaxed film's. Two of the film's atoms count as bonded up to 0.33 Å beyond their covalent radii's sum, but not a metal to a metal, Si or Ge, nor two cations that only share an edge. A bond is listed as broken or made only if their distance also changes by more than 0.5 Å.", "cells_with_a_value": 5, "free_gas_in_r²SCAN+rVV10": {"bonds_Å": [1.017, 1.017, 1.018], "wavenumbers_per_cm": [1030, 1650, 1650, 3460, 3580, 3580]}, "median_energy_of_solution_eV": {"r²SCAN+rVV10": -1.07, "rev-vdW-DF2": -1.02, "PBE0-D3(BJ)": -1.06, "r²SCAN": -0.83}, "methods_with_dispersion_agree": {"on_the_sign": true, "spread_eV": 0.05, "as_a_percent_of_r²SCAN+rVV10's": 5}, "r²SCAN+rVV10's_median_with_the_gas's_zero-point_energy_eV": -0.88, "by_cell": {"cell 1": {"energy_above_the_free_gas_eV": {"r²SCAN+rVV10": -1.05, "rev-vdW-DF2": -1.02, "PBE0-D3(BJ)": -1.06, "r²SCAN": -0.82}, "r²SCAN+rVV10": {"zero-point_energy_above_the_free_gas's_eV": 0.18, "gas's_wavenumbers_per_cm": [200, 250, 280, 490, 830, 860, 1380, 1620, 1640, 3370, 3460, 3510], "gas's_bonds_Å": [1.022, 1.024, 1.026], "nearest_contacts_Å": "N···B 1.64, H···O 2.02, H···O 2.33, N···O 2.43, N···O 2.46, N···O 2.49", "gas's_Bader_charge": 0.06, "from_its_centre_to_the_untouched_film's_nearest_atom_Å": 2.13, "film's_largest_move_Å": "B 0.43", "film's_strain_energy_eV": 1.45, "film's_bonds_changed": "none", "gas's_atoms_from_its_centre_Å": "N -0.02 -0.03 0.05; H 0.99 0.10 0.06; H -0.26 -0.52 -0.82; H -0.45 0.90 0.01", "film's_atoms_within_4_Å_of_that_centre": "B -0.48 -0.86 1.40; O 0.12 -0.11 2.48; O 0.05 -2.18 1.25; O -1.92 -0.89 1.41; O -0.77 -1.18 -2.66; O -1.82 1.19 -2.19; O -0.67 3.06 -0.82; O 1.65 2.83 -0.52; Si 0.28 1.17 3.39; B 0.52 3.62 -0.46; Si -1.81 -0.05 -3.23; O -0.37 2.55 2.80; Si 1.19 -3.15 1.79; Si -1.79 2.79 -1.95; Si -2.83 -2.22 1.52; O 2.64 -2.54 1.37"}}, "cell 2": {"energy_above_the_free_gas_eV": {"r²SCAN+rVV10": -1.05, "rev-vdW-DF2": -0.99, "PBE0-D3(BJ)": -1.06, "r²SCAN": -0.83}, "r²SCAN+rVV10": {"zero-point_energy_above_the_free_gas's_eV": 0.18, "gas's_wavenumbers_per_cm": [210, 220, 270, 460, 820, 830, 1350, 1620, 1640, 3390, 3490, 3510], "gas's_bonds_Å": [1.023, 1.023, 1.025], "nearest_contacts_Å": "N···B 1.66, H···O 2.31, N···O 2.40, H···O 2.48, N···O 2.49, N···O 2.53", "gas's_Bader_charge": 0.09, "from_its_centre_to_the_untouched_film's_nearest_atom_Å": 2.13, "film's_largest_move_Å": "B 0.41", "film's_strain_energy_eV": 1.3, "film's_bonds_changed": "none", "gas's_atoms_from_its_centre_Å": "N -0.02 -0.06 0.02; H 0.95 -0.18 -0.28; H -0.57 0.28 -0.78; H -0.04 0.69 0.73", "film's_atoms_within_4_Å_of_that_centre": "B -0.75 -1.44 0.61; O -2.06 -0.96 0.90; O -0.69 -2.40 -0.47; O -0.05 -1.89 1.77; O 2.47 -1.13 1.42; O 0.64 1.84 -2.36; O -1.54 0.56 -2.85; Si 1.36 -1.79 2.46; Si 0.47 -3.13 -1.27; O 0.94 -2.20 -2.52; Si -0.17 1.08 -3.54; Si 3.41 0.18 1.58; O 3.67 0.82 0.10; O 1.78 -3.39 -0.34; O 2.62 1.18 2.61"}}, "cell 3": {"energy_above_the_free_gas_eV": {"r²SCAN+rVV10": -1.07, "rev-vdW-DF2": -1.03, "PBE0-D3(BJ)": -1.07, "r²SCAN": -0.85}, "r²SCAN+rVV10": {"zero-point_energy_above_the_free_gas's_eV": 0.18, "gas's_wavenumbers_per_cm": [210, 250, 290, 480, 840, 880, 1370, 1630, 1640, 3360, 3460, 3510], "gas's_bonds_Å": [1.022, 1.024, 1.027], "nearest_contacts_Å": "N···B 1.65, H···O 2.12, H···O 2.21, N···O 2.42, N···O 2.47, N···O 2.48", "gas's_Bader_charge": 0.08, "from_its_centre_to_the_untouched_film's_nearest_atom_Å": 2.09, "film's_largest_move_Å": "B 0.38", "film's_strain_energy_eV": 1.29, "film's_bonds_changed": "none", "gas's_atoms_from_its_centre_Å": "N -0.01 0.04 0.05; H -0.43 -0.89 0.18; H -0.46 0.48 -0.76; H 0.98 -0.11 -0.16", "film's_atoms_within_4_Å_of_that_centre": "B -0.17 0.96 1.41; O 0.47 0.16 2.42; O 0.57 2.17 1.15; O -1.57 1.23 1.58; O 2.17 -0.16 -2.03; B 1.17 -0.79 -2.74; O -1.64 0.85 -2.48; O -3.18 0.51 -0.39; O 0.89 -2.08 -2.46; Si -3.03 0.73 1.23; B 0.14 -0.16 3.69; O 0.45 -0.14 -3.68; Si 1.92 2.70 1.84; Si -3.18 0.63 -1.99; O -3.27 -0.73 1.89; O 3.23 2.02 1.18"}}, "cell 4": {"energy_above_the_free_gas_eV": {"r²SCAN+rVV10": -1.24, "rev-vdW-DF2": -1.2, "PBE0-D3(BJ)": -1.24, "r²SCAN": -0.99}, "r²SCAN+rVV10": {"zero-point_energy_above_the_free_gas's_eV": 0.18, "gas's_wavenumbers_per_cm": [210, 250, 290, 490, 870, 880, 1370, 1600, 1650, 3330, 3450, 3520], "gas's_bonds_Å": [1.022, 1.024, 1.029], "nearest_contacts_Å": "N···B 1.64, H···O 1.96, H···O 2.30, N···O 2.41, N···O 2.48, N···O 2.50", "gas's_Bader_charge": 0.07, "from_its_centre_to_the_untouched_film's_nearest_atom_Å": 2.08, "film's_largest_move_Å": "B 0.38", "film's_strain_energy_eV": 1.37, "film's_bonds_changed": "none", "gas's_atoms_from_its_centre_Å": "N -0.03 -0.04 0.04; H -0.50 -0.04 -0.88; H -0.02 0.93 0.37; H 0.93 -0.35 -0.08", "film's_atoms_within_4_Å_of_that_centre": "B -0.88 -0.97 1.09; O -2.23 -0.52 0.90; O -0.38 -0.70 2.40; O -0.69 -2.35 0.72; O -1.84 -0.05 -2.30; O 1.83 -0.93 -2.12; O -0.31 -2.27 -2.52; Si -0.08 0.53 3.36; O 1.16 1.54 -2.86; Si 2.38 0.53 -2.51; O 3.15 1.08 -1.23; O -0.82 1.92 2.91; O 1.51 0.85 3.21; Si 1.31 -2.41 -2.54; O -2.69 2.28 -1.33; Si -1.46 -1.36 -3.22; O 3.04 1.89 1.23; O -0.38 3.33 -1.79; Si -3.13 0.95 -2.15; Si -0.24 -3.60 1.62; Si -3.41 -0.63 1.97"}}, "cell 5": {"energy_above_the_free_gas_eV": {"r²SCAN+rVV10": -1.07, "rev-vdW-DF2": -1.02, "PBE0-D3(BJ)": -1.06, "r²SCAN": -0.82}, "r²SCAN+rVV10": {"zero-point_energy_above_the_free_gas's_eV": 0.18, "gas's_wavenumbers_per_cm": [210, 250, 270, 450, 840, 860, 1350, 1620, 1630, 3380, 3470, 3490], "gas's_bonds_Å": [1.024, 1.024, 1.026], "nearest_contacts_Å": "N···B 1.67, H···O 2.22, H···O 2.28, N···O 2.42, N···O 2.47, N···O 2.52", "gas's_Bader_charge": 0.07, "from_its_centre_to_the_untouched_film's_nearest_atom_Å": 2.19, "film's_largest_move_Å": "B 0.46", "film's_strain_energy_eV": 1.34, "film's_bonds_changed": "none", "gas's_atoms_from_its_centre_Å": "N -0.05 -0.03 0.02; H -0.27 0.72 -0.64; H 0.41 0.39 0.83; H 0.61 -0.67 -0.43", "film's_atoms_within_4_Å_of_that_centre": "B -1.41 -0.85 0.54; O -0.86 -1.79 1.46; O -2.25 0.17 1.13; O -2.01 -1.51 -0.57; O -1.65 0.03 -2.65; O -0.66 2.87 -1.05; O 1.35 -2.50 -1.56; Si -2.07 -1.46 -2.15; O 0.96 1.77 -2.81; O 3.43 0.00 0.48; O 2.39 -2.39 0.86; Si -3.08 1.52 0.93; O 2.20 -0.57 2.78; O -2.10 2.83 0.81; Si 3.14 -1.14 1.59; B -1.20 3.52 0.05; Si -0.21 2.88 -2.60; O -0.99 -2.47 -2.84; Si -0.70 -2.92 2.56; Si 2.09 -3.38 -0.40"}}}, "run_times": ["r²SCAN+rVV10 relaxation and vibrations of the free gas, in VASP (4 atoms): 650 s on 16 vCPUs (Intel Xeon).", "single points in r²SCAN+rVV10, then rev-vdW-DF2, then r²SCAN, then PBE0-D3(BJ), in VASP, 16 runs (4 to 114 atoms): 165 to 2,305 s each on 16 vCPUs (AMD EPYC, Intel Xeon).", "r²SCAN+rVV10 relaxation of the film alone, in VASP, 15 runs (110 atoms): 258 to 2,828 s each on 16 vCPUs (AMD EPYC, Intel Xeon).", "the search for sites and paths with the learned potential PET-MAD-S 1.6, 5 runs (114 atoms): 9,184 to 11,622 s each on 16 vCPUs (AMD EPYC).", "r²SCAN+rVV10 relaxation of the gas at a site, in VASP, 17 runs (114 atoms): 166 to 1,709 s each on 16 vCPUs (AMD EPYC, Intel Xeon).", "r²SCAN+rVV10 search for the saddle at a top, in VASP, 50 runs (114 atoms): 304 to 3,501 s each on 16 vCPUs (AMD EPYC, Intel Xeon).", "r²SCAN+rVV10 relaxations from both sides of the highest top, in VASP, 5 runs (114 atoms): 1,602 to 2,489 s each on 16 vCPUs (AMD EPYC, Intel Xeon).", "single points in r²SCAN+rVV10, in VASP, 10 runs (110 atoms): 284 to 395 s each on 16 vCPUs (AMD EPYC, Intel Xeon).", "r²SCAN+rVV10 vibrations of the gas in the held film, in VASP, 10 runs (114 atoms): 1,119 to 2,317 s each on 16 vCPUs (AMD EPYC, Intel Xeon)."]}